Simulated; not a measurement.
{"formula": "Mn2PdCuSb2", "space_group": "R3m", "property": "magnetocrystalline anisotropy and orbital moments", "method": {"name": "r²SCAN with spin–orbit coupling, in the projected form, by second variation, summed by tetrahedra", "program": "dft", "known_error": "On 20 ferromagnetic metals in our tests, given their measured structures and orders, it had the measured easy direction for 16 and the anisotropy constant within a factor of two for 10, but another order can reverse its sign. r²SCAN has no unique form for spins that can tilt. On 60 random magnets with small cells, in the DFT code but with smearing, older PAW data and coarser k-meshes, the spin–orbit part in its multicollinear form, which we trust less, differed from the projected form's by a median of 21%, and had the other sign for 6. In the projected form, second variation came within 10% of self-consistent runs for 56 of the 58 of those that had both."}, "notes": ["The anisotropy field is 2K/M, the magnetic hardness is √(K/μ₀M²), and the bound on the energy product is for a coercivity as large as that field.", "The anisotropy is for 0 K, and includes the dipolar energy. We haven't tested the orbital moments against measurements.", "An element's sites are numbered as they come in the structure.", "The remaining notes are on the crystal's structure and ground state.", "r²SCAN can give a metal moments that are too large, or that the real one lacks, and can choose the wrong order.", "r²SCAN's large moments on Mn made several metals' volumes over 5% too large in our tests."], "structure": {"cell": {"a": 4.346, "c": 21.388}, "sites": [["Mn", "3a", 0, 0, 0], ["Mn", "3a", 0, 0, 0.5], ["Pd", "3a", 0, 0, 0.6249], ["Cu", "3a", 0, 0, 0.1248], ["Sb", "3a", 0, 0, 0.2474], ["Sb", "3a", 0, 0, 0.7513]], "relaxed_in": "r²SCAN", "starting_structure": "a calculated one from the Alexandria database"}, "values": {"anisotropy_constant_MJ_per_m3": 0.24, "anisotropy_energy_meV_per_magnetic_atom": 0.087, "easy_axis": "c", "direction_is_clear_of_the_k_point_error": true, "anisotropy_field_T": 0.66, "magnetic_hardness_parameter": 0.6, "bound_on_the_energy_product_kJ_per_m3": 163, "spin_magnetisation_T": 0.9, "orbital_moments_μB": {"spins along c": {"Mn1": 0.024, "Mn2": 0.018, "Pd": 0.009, "Cu": 0.007, "Sb1": 0.007}, "spins along a": {"Mn1": 0.019, "Mn2": 0.023, "Pd": 0.013, "Cu": 0.006, "Sb1": 0.01}}}, "ground_state": {"method": "r²SCAN", "program": "dft", "energy_above_hull_meV_per_atom": 3, "magnetic_order": "ferromagnetic"}, "notes_on_the_results": {"notes": ["Spin–orbit coupling is added to the collinear state by second variation. In r²SCAN the spin moments within atomic spheres are Mn1 4.23, Mn2 4.25, Pd 0.14, Cu 0.08, Sb1 −0.04 μB.", "The easy axis is c. Spins at right angles to it, along a, cost 0.087 meV per magnetic atom more, so K = 0.238 MJ/m³, to within about 0.050 from the k-points and how they are summed.", "In meV per magnetic atom, the energy along a less that along c is made of +0.085 from spin–orbit coupling in second variation with smearing, +0.002 from removing the smearing and +0.000 from the dipolar fields between the atoms (without a sample's shape). Half the change in each element's spin–orbit energy is Mn −0.003, Pd +0.029, Cu −0.013, Sb +0.070. That splits what two elements cause together equally between them, and would add up to the first part if second order were exact.", "Orbital moments are means over a site's atoms, projected on orthogonalised (Löwdin) atomic orbitals, in second variation, and positive where parallel to the atom's spin.", "The dipolar part is summed over the spin density of the run without spin–orbit coupling. It leaves out each atom's field on itself, taking an atom to be all the points that lie nearest to it.", "In its projected form, r²SCAN sees the spin density only along the direction that is being tested, so a tilt of the spins away from that direction has no exchange field.", "The finest k-mesh has 10,584 points. The directions' energies are summed on it by tetrahedra, which have no smearing but converge more slowly with the k-mesh. The density, the spin and orbital moments and the elements' shares have a Gaussian smearing of 0.1 eV. The PAW data and the cutoff, of 528 eV, are the defaults of the DFT code."]}, "run_times": {"this_property": ["r²SCAN single point (6 atoms, 392 k-points, spin-polarised): 29 s on 4 vCPUs (Intel Xeon).", "NumPy and SciPy, dipolar sum over the spin density: 5 s on 4 vCPUs (Intel Xeon).", "r²SCAN single point with force-theorem magnetic anisotropy, continued from the converged state, 3 runs (6 atoms, 392 k-points, spin-polarised): from 54 s to 12 min (10,584-point k-mesh for the non-self-consistent bands) on 4 vCPUs (Intel Xeon), summing to 17 min.", "Together these used 69 vCPU-minutes."]}}